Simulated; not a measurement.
{"formula": "MgAg2In", "space_group": "Fm-3m", "property": "phonon-limited electrical resistivity", "method": {"name": "Harmonic phonons and their coupling to the electrons by linear response in r²SCAN, without spin–orbit coupling, and then the Boltzmann equation, whose result our own script scales to the converged plasma energy", "program": "dft", "known_error": "In our tests it gave 0.35 to 1.6 times the measured resistivities of 37 compounds, and typically 0.85 times."}, "notes": ["The mesh of phonons stands for a supercell 12 Å wide. The electrons' smearing of 0.4 eV, with which the phonons were calculated, can hide a weak charge-density wave. For the sums over the Fermi surface, the phonons and their coupling were interpolated onto a much denser mesh.", "The wire is a square one along an edge of the cubic cell, whose walls scatter every electron diffusely. Wires in other directions may differ: in our two tests on cubic metals, they gave up to 7% more in NiAl, and about twice as much in ReO₃.", "In our tests on 20 superconductors, λ in r²SCAN was typically 1.5 times the value inferred from experiment."], "structure": {"cell": {"a": 6.69}, "sites": [["Mg", "4a", 0, 0, 0], ["Ag", "8c", 0.25, 0.25, 0.25], ["In", "4b", 0.5, 0.5, 0.5]], "relaxed_in": "r²SCAN", "starting_structure": "a calculated one from the Materials Project"}, "values": {"resistivity_300K_microohm_cm": 6.1, "resistivity_rise_300K_percent_per_K": 0.34, "resistivity_77K_microohm_cm": 1.3, "resistivity_of_8nm_wire_along_best_of_three_axes_300K_microohm_cm": 20, "current_weighted_mean_free_path_300K_nm": 22, "drude_lifetime_300K_fs": 14, "electronic_thermal_conductivity_by_wiedemann_franz_300K_W_per_m_K": 120, "plasma_energy_eV": 7.7, "root_mean_square_fermi_speed_1e6_m_per_s": 1.45, "states_of_both_spins_at_fermi_level_per_eV_per_atom": 0.2, "electron_phonon_coupling_lambda": 0.31, "transport_electron_phonon_coupling": 0.32, "phonon_energy_below_which_half_of_the_transport_coupling_lies_meV": 7.2, "phonon_energy_below_which_half_of_the_resistivity_at_77K_lies_meV": 6.5}, "ground_state": {"method": "r²SCAN", "program": "dft", "energy_above_hull_meV_per_atom": 0, "magnetic_order": "none"}, "notes_on_the_results": {"notes": ["In μΩ cm, the resistivity is 1207 times the transport coupling, λ_tr, over the square of the plasma energy in eV, times 0.98 for how fully 300 K excites the phonons, and times 0.94 for the rest: the current favours the states that scatter least, and the bands change within kT of the Fermi level. The rise with temperature and the value at 77 K are by Ziman's formula, which at 77 K lay 10 to 80% above the full Boltzmann equation in our tests.", "The mean free path isn't scaled to the converged plasma energy, and its convergence with the mesh for the Fermi surface wasn't checked. With an eighth of the points on the mesh for the Fermi surface, the resistivity comes out 2% higher, and the wire's differs by 3%. The full mesh's density of states is within 3% of the converged one. The phonons' own mesh wasn't refined. At q = (0.5, 0.5, 0.5) in the reciprocal axes of the cell that is given, where a distortion would double the primitive cell, the phonons are merely interpolated, so an instability there could be missed."]}, "run_times": {"this_property": ["r²SCAN single point (4 atoms, 5×5×5 k-mesh): 4 s on 4 vCPUs (AMD EPYC).", "r²SCAN relaxation, 2 runs (4 atoms, 4 steps): 8 s (8×8×8 k-mesh) and 11 s (14×14×14 k-mesh) on 4 vCPUs (AMD EPYC).", "r²SCAN DFPT electron–phonon coupling with its ground state, Boltzmann resistivity and Eliashberg equations (4 atoms, 432 k-points, 16-point q-mesh, 16,000-point fine k- and q-mesh): 8.0 min on 16 vCPUs (AMD EPYC).", "Together these used 2.2 vCPU-hours."]}}